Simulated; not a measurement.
{"formula": "VPtGa", "space_group": "Cmmm", "property": "band gap", "method": {"name": "HSE06, without phonons or spin–orbit coupling", "program": "dft", "known_error": "In our tests HSE06 closed several narrow gaps, of up to 0.3 eV, and an optical one of 0.75 eV. A zero can also be false where the real crystal has a lower symmetry."}, "notes": ["The remaining notes are on the crystal's structure and ground state.", "r²SCAN can give a metal moments that are too large, or that the real one lacks, and can choose the wrong order.", "r²SCAN's large moments on V made several metals' volumes over 5% too large in our tests."], "caution": "The crystal's structure or ground state is in some doubt; see the notes after the results.", "structure": {"cell": {"a": 3.981, "b": 12.558, "c": 3.471}, "sites": [["V", "2a", 0, 0, 0], ["V", "2c", 0.5, 0, 0.5], ["Pt", "4i", 0, 0.3326, 0], ["Ga", "4j", 0, 0.161, 0.5]], "relaxed_in": "r²SCAN", "starting_structure": "a calculated one from the Alexandria database"}, "values": {"band_gap_eV": 0.0}, "ground_state": {"method": "r²SCAN", "program": "dft", "energy_above_hull_meV_per_atom": 60, "band_gap_eV": 0.0, "band_gap_with_spin_orbit_eV": 0.0, "magnetic_order": "ferrimagnetic"}, "notes_on_the_results": {"notes": ["Neither spin has a gap at the Fermi level in HSE06.", "The remaining notes are on the crystal's structure and ground state.", "The crystal's relaxation moved far from the starting structure.", "The crystal's relaxation began in space group C2/m with 6 atoms in the primitive cell, and ended within 0.03 Å of the higher symmetry of space group Cmmm.", "The crystal lies 60 meV per atom above another structure of this formula, one built by analogy with a form of MnPtGa, in space group P6_3/mmc."]}, "run_times": {"this_property": ["HSE06 single point with band energies (6 atoms, 192 k-points, bands at 9 k-points, spin-polarised): 28 s on 16 vCPUs (AMD EPYC).", "HSE06 single point (6 atoms, 192 k-points, spin-polarised): 47 s on 16 vCPUs (Intel Xeon).", "Together these used 20 vCPU-minutes."]}}